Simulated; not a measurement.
{"formula": "Y3Pd3Cu2", "space_group": "Cmcm", "property": "orbital make-up of the electronic states", "method": {"name": "r²SCAN, with Löwdin's projections of the states", "program": "our DFT code", "known_error": "In our tests on 61 crystals, our DFT code and VASP agreed within 0.05 eV on a centre and 1 point on a share nine times in ten, but another choice of orbitals often changes a share by 10 to 60% of itself, and typically moves a centre by 0.1 eV, or by 0.3 for an early metal's d and 0.7 for a metal's p."}, "notes": ["Our DFT code projects the states on free atoms' orbitals, made orthogonal by Löwdin's method, and our own script averages over energy, so counts and shares are approximate.", "A shell's centre is the mean energy of the middle 80% of its filled states, over all its element's atoms, and its marks are the means around their 10% and 90% points. Its count includes its share of the bonds, so a formally empty shell has one too.", "Energies are from the Fermi level, and states are counted down to −12 eV, or −17 for Y 4d. A shell may have gaps between its marks, so its centre is a mean and needn't be a level. Weight in a distant band can pull a mark far out, and the centre too.", "Densities of states are of both spins, and are converged to about 5%, except beside narrow peaks and in dips. Those at the Fermi level are averaged over about 0.1 eV, so beside a steep edge they take in its tail.", "The rest of the states lies in shells that aren't named, such as most elements' outer s, or in no orbital, as between the atoms. Most metals' empty p shells aren't projected on, so their neighbours' counts and shares take in part of that weight.", "The d shell of Y is wide enough to take in part of the neighbours' states, so its weight in the filled states and at the Fermi level can be too high."], "values": {"filled_shells": {"Y 4d": {"electrons_per_atom": 2.0, "centre_eV": -2.33, "lower_mark_eV": -4.5, "upper_mark_eV": -0.3}, "Pd 4d": {"electrons_per_atom": 9.4, "centre_eV": -3.23, "lower_mark_eV": -4.3, "upper_mark_eV": -1.8}, "Cu 3d": {"electrons_per_atom": 9.7, "centre_eV": -3.11, "lower_mark_eV": -4.1, "upper_mark_eV": -2.0}}, "states_at_the_fermi_level_per_eV_per_atom": 0.52, "mean_states_per_eV_per_atom_in_ranges_from_the_fermi_level": {"−1.5 to 0 eV": 0.49, "−0.3 to 0 eV": 0.46, "0 to 0.3 eV": 0.53, "0 to 1.5 eV": 0.69}, "shares_at_the_fermi_level_percent": {"Y 4d": 59, "Pd 4d": 8, "Cu 3d": 3, "the rest": 30}, "states_at_the_fermi_level_per_eV_per_atom_of_its_element": {"Y 4d": 0.82, "Pd 4d": 0.11, "Cu 3d": 0.067}}, "structure": {"cell": {"a": 4.013, "b": 10.13, "c": 15.425}, "sites": [["Y", "4c", 0, 0.1519, 0.25], ["Y", "8f", 0, 0.4287, 0.1034], ["Pd", "4c", 0, 0.8685, 0.25], ["Pd", "8f", 0, 0.1324, 0.0334], ["Cu", "8f", 0, 0.2794, 0.6128]], "relaxed_in": "r²SCAN", "starting_structure": "a calculated one from the Alexandria database"}, "ground_state": {"method": "r²SCAN", "program": "our DFT code", "energy_above_hull_meV_per_atom": 50, "magnetic_order": "none"}, "notes_on_the_results": {"notes": ["Within 1.5 eV of the Fermi level the density of states, per eV and atom and averaged over about 0.1 eV, is highest (0.91) at +1.20 eV. Within 1.5 eV of the Fermi level it is lowest (0.41) at −0.95 eV."]}, "run_times": {"this_property": ["Our DFT code, r²SCAN single point with density of states (16 atoms, 300 k-points, 1,620-point k-mesh for the density of states): 2.4 min on 16 vCPUs (Intel Xeon)."]}}